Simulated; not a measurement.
{"formula": "HfZrNi", "space_group": "Fmmm", "property": "plasma frequency and Fermi velocity", "method": {"name": "r²SCAN", "program": "The DFT code and BoltzTraP2 26.3.1", "known_error": "In our tests on 28 metals, its plasma frequencies missed the measured ones by 13% in the median and were mostly too high, most of all in the magnets Fe and FeSn, at 1.7 and 2.6 times the measured."}, "notes": ["BoltzTraP2 interpolated the bands from 2178 irreducible k-points. The sums over the Fermi surface are at 300 K, without spin–orbit coupling. The plasma frequency is Drude's, unscreened. All electrons are taken to have one mean free path λ, which isn't calculated. Correlations that make electrons heavier are left out."], "structure": {"cell": {"a": 5.21, "b": 8.805, "c": 9.419}, "sites": [["Hf", "8i", 0, 0, 0.1612], ["Zr", "8h", 0, 0.3338, 0], ["Ni", "8f", 0.25, 0.25, 0.25]], "relaxed_in": "r²SCAN", "starting_structure": "a calculated one from the Alexandria database"}, "values": {"plasma_frequency_eV": 2.51, "rms_fermi_velocity_1e5_m_per_s": 2.46, "resistivity_times_mean_free_path_1e-16_ohm_m2": 20.8, "lowest_plasma_frequency_eV": 2.46, "highest_plasma_frequency_eV": 2.53, "resistivity_times_mean_free_path_along_best_axis_1e-16_ohm_m2": 20.1, "resistivity_times_mean_free_path_along_worst_axis_1e-16_ohm_m2": 21.3}, "ground_state": {"method": "r²SCAN", "program": "dft", "energy_above_hull_meV_per_atom": 19, "magnetic_order": "none"}, "notes_on_the_results": {"notes": ["The plasma frequency is 2.53 eV along b, 2.53 along a and 2.46 along c, with a root mean square of 2.51. On their own k-mesh, these sums have 0.72 states per eV and atom at the Fermi level.", "The resistivity times λ is 20.1 × 10⁻¹⁶ Ω m² along b, 20.9 along a and 21.3 along c, with a harmonic mean of 20.8."]}, "run_times": {"this_property": ["r²SCAN single point with band energies (6 atoms, 432 k-points, bands at 125 k-points): 19 s on 4 vCPUs (AMD EPYC).", "r²SCAN single point with band energies, 7 runs (6 atoms, 432 k-points): from 9 s (bands at 313 k-points) to 17 s (bands at 1,089 k-points) on 16 vCPUs (AMD EPYC), summing to 86 s.", "BoltzTraP2, band interpolation and Boltzmann transport, 4 runs (6 atoms, 7 bands): from 4 s (125 irreducible k-points) to 28 s (2,178 irreducible k-points) on 4 vCPUs (AMD EPYC), summing to 42 s.", "Together these used 27 vCPU-minutes."]}}